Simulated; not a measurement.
{"material": "amorphous Sc₀.₇Be₀.₃O₀.₈₂N₀.₃₅ on GaN", "family": "amorphous insulators on GaN and silicon carbide", "design": {"channel": "GaN", "host": "Sc", "guest": "Be", "share": 0.3, "nitrogen": 0.3}, "what": "one periodic stack of amorphous Sc₀.₇Be₀.₃O₀.₈₂N₀.₃₅ and GaN(0001), with two interfaces", "formula": "Be18Ga120Sc41H18N143O54", "method": "Quenched from the melt with the learned potential PET-MAD, and partly relaxed in r²SCAN with the channel's inner planes held. The barriers use this stack's line-up, HSE06 edges for the channel, and dielectric-dependent PBE0 edges for the vibrating glass. The channel is two mirrored halves, whose backs are capped with hydrogen and face each other across a gap.", "check_against_measurements": {"summary": "Barriers for holes were compared with 18 photoemission values from three groups, mostly of simple oxides on GaN. A change of insulator within one group's values was 0.63 eV off, against 1.03 eV for predicting no change, but among the metal oxides alone it was hardly better than predicting no change. Barriers for electrons failed the same check (1.6 eV off, no better than no change), and oxynitrides, the interface's own dipole and the other properties are unchecked.", "properties": {"barrier for holes": {"bar": "missed, with an error in a change of 0.63 eV, where 0.5 was allowed and predicting no change gives 1.03", "least_change_taken_as_resolved": "0.65 eV"}}, "failed": {"barrier for electrons": "an error in a change of 1.63 eV, against a bar of 0.50 and 1.60 for predicting no change"}}, "known_limit": "Against 12 measured cases on GaN and SiC, ten of this method's conduction edges were within about 0.8 eV, as often high as low. MgO's was about 3 eV too low, and that of an oxide of Al and Ti 1.5 eV too high. So a change in the barrier for electrons between insulators was no better than predicting none.", "caveats": ["By our own rule, a cell is partly crystallised if its cations' strongest Bragg peak is over half a perfect crystal's. Glassy ones have 0.15 to 0.4 of it, and some lie between.", "The hybrid's gaps of these glasses can miss those of real films by about 2 eV either way. Silica's is 9.9 eV against a measured 8.9 (Afanas'ev and Stesmans, 2000), and MgO's barriers on GaN are 2.3 eV for holes and 0.1 for electrons, against a measured 1.2 and 2.8 (Supardan and colleagues, 2019)."], "quench_ps": 13.8, "partly_crystallised": false, "strongest_bragg_peak_of_the_cations": 0.183, "barriers_ev": {"electrons": 0.938, "holes": 0.274}, "r2scan_gap_at_one_k_point_ev": 2.319, "largest_force_left_ev_angstrom": 0.086, "structure_from_learned_potential": {"lattice_angstrom": [[9.567, 5.524, 0.0], [-9.567, 5.524, 0.0], [0.0, 0.0, 46.502]], "sites_fractional": [["Ga", 0.9988, 0.5017, 0.6043], ["Ga", 0.1645, 0.8303, 0.6015], ["Ga", 0.0001, 0.0008, 0.6025], ["Ga", 0.1675, 0.3371, 0.6021], ["Ga", 0.3334, 0.6683, 0.6045], ["Ga", 0.3327, 0.1689, 0.6038], ["Ga", 0.5014, 0.5025, 0.604], ["Ga", 0.6695, 0.8344, 0.6042], ["Ga", 0.5012, 1.0, 0.6011], ["Ga", 0.6664, 0.3349, 0.6032], ["Ga", 0.8322, 0.6653, 0.6036], ["Ga", 0.8333, 0.1676, 0.6025], ["N", 0.1667, 0.6649, 0.5888], ["N", 0.3333, 0.0013, 0.5894], ["N", 0.1668, 0.1689, 0.5892], ["N", 0.3359, 0.5027, 0.5898], ["N", 0.5015, 0.833, 0.5894], ["N", 0.4998, 0.3356, 0.5898], ["N", 0.667, 0.667, 0.5898], ["N", 0.8334, 0.0016, 0.5891], ["N", 0.6673, 0.1684, 0.5893], ["N", 0.832, 0.4996, 0.5894], ["N", 0.998, 0.8328, 0.5896], ["N", 0.9992, 0.3348, 0.5896], ["Ga", 0.167, 0.666, 0.5474], ["Ga", 0.3333, 0.0005, 0.5473], ["Ga", 0.1669, 0.1669, 0.5474], ["Ga", 0.3344, 0.5009, 0.5477], ["Ga", 0.5002, 0.8326, 0.5476], ["Ga", 0.4999, 0.3339, 0.5477], ["Ga", 0.6667, 0.6666, 0.5478], ["Ga", 0.833, 0.9999, 0.5474], ["Ga", 0.667, 0.1672, 0.5472], ["Ga", 0.8334, 0.5001, 0.5476], ["Ga", 0.9993, 0.833, 0.5474], ["Ga", 0.9998, 0.3338, 0.5475], ["N", 0.0, 0.5, 0.5337], ["N", 0.1667, 0.8333, 0.5337], ["N", 0.0, 0.0, 0.5337], ["N", 0.1667, 0.3333, 0.5337], ["N", 0.3333, 0.6667, 0.5337], ["N", 0.3333, 0.1667, 0.5337], ["N", 0.5, 0.5, 0.5337], ["N", 0.6667, 0.8333, 0.5337], ["N", 0.5, 0.0, 0.5337], ["N", 0.6667, 0.3333, 0.5337], ["N", 0.8333, 0.6667, 0.5337], ["N", 0.8333, 0.1667, 0.5337], ["Ga", 0.0, 0.5, 0.4917], ["Ga", 0.1667, 0.8333, 0.4917], ["Ga", 0.0, 0.0, 0.4917], ["Ga", 0.1667, 0.3333, 0.4917], ["Ga", 0.3333, 0.6667, 0.4917], ["Ga", 0.3333, 0.1667, 0.4917], ["Ga", 0.5, 0.5, 0.4917], ["Ga", 0.6667, 0.8333, 0.4917], ["Ga", 0.5, 0.0, 0.4917], ["Ga", 0.6667, 0.3333, 0.4917], ["Ga", 0.8333, 0.6667, 0.4917], ["Ga", 0.8333, 0.1667, 0.4917], ["N", 0.1667, 0.6667, 0.4779], ["N", 0.3333, 1.0, 0.4779], ["N", 0.1667, 0.1667, 0.4779], ["N", 0.3333, 0.5, 0.4779], ["N", 0.5, 0.8333, 0.4779], ["N", 0.5, 0.3333, 0.4779], ["N", 0.6667, 0.6667, 0.4779], ["N", 0.8333, 1.0, 0.4779], ["N", 0.6667, 0.1667, 0.4779], ["N", 0.8333, 0.5, 0.4779], ["N", 0.0, 0.8333, 0.4779], ["N", 1.0, 0.3333, 0.4779], ["Ga", 0.1667, 0.6667, 0.4358], ["Ga", 0.3333, 1.0, 0.4358], ["Ga", 0.1667, 0.1667, 0.4358], ["Ga", 0.3333, 0.5, 0.4358], ["Ga", 0.5, 0.8333, 0.4358], ["Ga", 0.5, 0.3333, 0.4358], ["Ga", 0.6667, 0.6667, 0.4358], ["Ga", 0.8333, 1.0, 0.4358], ["Ga", 0.6667, 0.1667, 0.4358], ["Ga", 0.8333, 0.5, 0.4358], ["Ga", 0.0, 0.8333, 0.4358], ["Ga", 1.0, 0.3333, 0.4358], ["N", 0.0, 0.5, 0.422], ["N", 0.1667, 0.8333, 0.422], ["N", 0.0, 0.0, 0.422], ["N", 0.1667, 0.3333, 0.422], ["N", 0.3333, 0.6667, 0.422], ["N", 0.3333, 0.1667, 0.422], ["N", 0.5, 0.5, 0.422], ["N", 0.6667, 0.8333, 0.422], ["N", 0.5, 0.0, 0.422], ["N", 0.6667, 0.3333, 0.422], ["N", 0.8333, 0.6667, 0.422], ["N", 0.8333, 0.1667, 0.422], ["Ga", 0.0, 0.5, 0.38], ["Ga", 0.1667, 0.8333, 0.38], ["Ga", 0.0, 0.0, 0.38], ["Ga", 0.1667, 0.3333, 0.38], ["Ga", 0.3333, 0.6667, 0.38], ["Ga", 0.3333, 0.1667, 0.38], ["Ga", 0.5, 0.5, 0.38], ["Ga", 0.6667, 0.8333, 0.38], ["Ga", 0.5, 0.0, 0.38], ["Ga", 0.6667, 0.3333, 0.38], ["Ga", 0.8333, 0.6667, 0.38], ["Ga", 0.8333, 0.1667, 0.38], ["N", 0.1667, 0.6667, 0.3662], ["N", 0.3333, 1.0, 0.3662], ["N", 0.1667, 0.1667, 0.3662], ["N", 0.3333, 0.5, 0.3662], ["N", 0.5, 0.8333, 0.3662], ["N", 0.5, 0.3333, 0.3662], ["N", 0.6667, 0.6667, 0.3662], ["N", 0.8333, 1.0, 0.3662], ["N", 0.6667, 0.1667, 0.3662], ["N", 0.8333, 0.5, 0.3662], ["N", 0.0, 0.8333, 0.3662], ["N", 1.0, 0.3333, 0.3662], ["H", 0.3333, 1.0, 0.3443], ["H", 0.1667, 0.1667, 0.3443], ["H", 0.3333, 0.5, 0.3443], ["H", 0.5, 0.8333, 0.3443], ["H", 0.6667, 0.6667, 0.3443], ["H", 0.6667, 0.1667, 0.3443], ["H", 0.8333, 0.5, 0.3443], ["H", 0.0, 0.8333, 0.3443], ["H", 1.0, 0.3333, 0.3443], ["Ga", 0.0046, 0.504, 0.9999], ["Ga", 0.1706, 0.8331, 0.0003], ["Ga", 0.9996, 0.0004, 0.001], ["Ga", 0.1698, 0.3335, 0.998], ["Ga", 0.3398, 0.6684, 0.9993], ["Ga", 0.3303, 0.1619, 0.9986], ["Ga", 0.5018, 0.4992, 0.0004], ["Ga", 0.6701, 0.8351, 0.0], ["Ga", 0.5033, 0.0002, 0.9988], ["Ga", 0.6693, 0.3327, 0.9995], ["Ga", 0.8337, 0.6687, 0.9999], ["Ga", 0.8369, 0.1681, 0.0014], ["N", 0.1719, 0.6668, 0.0135], ["N", 0.3375, 0.0005, 0.0141], ["N", 0.1678, 0.168, 0.014], ["N", 0.3358, 0.4996, 0.0134], ["N", 0.5037, 0.8346, 0.0138], ["N", 0.5003, 0.3301, 0.0125], ["N", 0.6668, 0.6661, 0.0139], ["N", 0.8342, 0.0014, 0.0146], ["N", 0.6698, 0.1684, 0.0136], ["N", 0.8349, 0.5012, 0.0127], ["N", 0.0001, 0.8318, 0.0142], ["N", 0.0037, 0.3369, 0.0132], ["Ga", 0.1679, 0.667, 0.0557], ["Ga", 0.3342, 0.0003, 0.0556], ["Ga", 0.1672, 0.1672, 0.0556], ["Ga", 0.3332, 0.4998, 0.0555], ["Ga", 0.5005, 0.8338, 0.0556], ["Ga", 0.4996, 0.3322, 0.0553], ["Ga", 0.6668, 0.6669, 0.0559], ["Ga", 0.8335, 0.9999, 0.0563], ["Ga", 0.6666, 0.1664, 0.0557], ["Ga", 0.8336, 0.5002, 0.0555], ["Ga", 0.0002, 0.8333, 0.0559], ["Ga", 0.0012, 0.3341, 0.0555], ["N", 0.0, 0.5, 0.0696], ["N", 0.1667, 0.8333, 0.0696], ["N", 0.0, 0.0, 0.0696], ["N", 0.1667, 0.3333, 0.0696], ["N", 0.3333, 0.6667, 0.0696], ["N", 0.3333, 0.1667, 0.0696], ["N", 0.5, 0.5, 0.0696], ["N", 0.6667, 0.8333, 0.0696], ["N", 0.5, 0.0, 0.0696], ["N", 0.6667, 0.3333, 0.0696], ["N", 0.8333, 0.6667, 0.0696], ["N", 0.8333, 0.1667, 0.0696], ["Ga", 0.0, 0.5, 0.1117], ["Ga", 0.1667, 0.8333, 0.1117], ["Ga", 0.0, 0.0, 0.1117], ["Ga", 0.1667, 0.3333, 0.1117], ["Ga", 0.3333, 0.6667, 0.1117], ["Ga", 0.3333, 0.1667, 0.1117], ["Ga", 0.5, 0.5, 0.1117], ["Ga", 0.6667, 0.8333, 0.1117], ["Ga", 0.5, 0.0, 0.1117], ["Ga", 0.6667, 0.3333, 0.1117], ["Ga", 0.8333, 0.6667, 0.1117], ["Ga", 0.8333, 0.1667, 0.1117], ["N", 0.1667, 0.6667, 0.1255], ["N", 0.3333, 1.0, 0.1255], ["N", 0.1667, 0.1667, 0.1255], ["N", 0.3333, 0.5, 0.1255], ["N", 0.5, 0.8333, 0.1255], ["N", 0.5, 0.3333, 0.1255], ["N", 0.6667, 0.6667, 0.1255], ["N", 0.8333, 1.0, 0.1255], ["N", 0.6667, 0.1667, 0.1255], ["N", 0.8333, 0.5, 0.1255], ["N", 0.0, 0.8333, 0.1255], ["N", 1.0, 0.3333, 0.1255], ["Ga", 0.1667, 0.6667, 0.1676], ["Ga", 0.3333, 1.0, 0.1676], ["Ga", 0.1667, 0.1667, 0.1676], ["Ga", 0.3333, 0.5, 0.1676], ["Ga", 0.5, 0.8333, 0.1676], ["Ga", 0.5, 0.3333, 0.1676], ["Ga", 0.6667, 0.6667, 0.1676], ["Ga", 0.8333, 1.0, 0.1676], ["Ga", 0.6667, 0.1667, 0.1676], ["Ga", 0.8333, 0.5, 0.1676], ["Ga", 0.0, 0.8333, 0.1676], ["Ga", 1.0, 0.3333, 0.1676], ["N", 0.0, 0.5, 0.1813], ["N", 0.1667, 0.8333, 0.1813], ["N", 0.0, 0.0, 0.1813], ["N", 0.1667, 0.3333, 0.1813], ["N", 0.3333, 0.6667, 0.1813], ["N", 0.3333, 0.1667, 0.1813], ["N", 0.5, 0.5, 0.1813], ["N", 0.6667, 0.8333, 0.1813], ["N", 0.5, 0.0, 0.1813], ["N", 0.6667, 0.3333, 0.1813], ["N", 0.8333, 0.6667, 0.1813], ["N", 0.8333, 0.1667, 0.1813], ["Ga", 0.0, 0.5, 0.2234], ["Ga", 0.1667, 0.8333, 0.2234], ["Ga", 0.0, 0.0, 0.2234], ["Ga", 0.1667, 0.3333, 0.2234], ["Ga", 0.3333, 0.6667, 0.2234], ["Ga", 0.3333, 0.1667, 0.2234], ["Ga", 0.5, 0.5, 0.2234], ["Ga", 0.6667, 0.8333, 0.2234], ["Ga", 0.5, 0.0, 0.2234], ["Ga", 0.6667, 0.3333, 0.2234], ["Ga", 0.8333, 0.6667, 0.2234], ["Ga", 0.8333, 0.1667, 0.2234], ["N", 0.1667, 0.6667, 0.2372], ["N", 0.3333, 1.0, 0.2372], ["N", 0.1667, 0.1667, 0.2372], ["N", 0.3333, 0.5, 0.2372], ["N", 0.5, 0.8333, 0.2372], ["N", 0.5, 0.3333, 0.2372], ["N", 0.6667, 0.6667, 0.2372], ["N", 0.8333, 1.0, 0.2372], ["N", 0.6667, 0.1667, 0.2372], ["N", 0.8333, 0.5, 0.2372], ["N", 0.0, 0.8333, 0.2372], ["N", 1.0, 0.3333, 0.2372], ["H", 0.3333, 1.0, 0.2591], ["H", 0.1667, 0.1667, 0.2591], ["H", 0.3333, 0.5, 0.2591], ["H", 0.5, 0.8333, 0.2591], ["H", 0.6667, 0.6667, 0.2591], ["H", 0.6667, 0.1667, 0.2591], ["H", 0.8333, 0.5, 0.2591], ["H", 0.0, 0.8333, 0.2591], ["H", 1.0, 0.3333, 0.2591], ["O", 0.487, 0.1503, 0.6878], ["O", 0.6743, 0.3479, 0.8039], ["O", 0.5227, 0.6888, 0.6906], ["O", 0.6594, 0.0065, 0.6945], ["Sc", 0.8416, 0.4956, 0.7164], ["N", 0.9936, 0.5119, 0.6446], ["Be", 0.8628, 0.3141, 0.876], ["O", 0.6753, 0.0159, 0.9061], ["O", 0.1814, 0.4885, 0.9052], ["O", 0.3774, 0.8468, 0.9097], ["N", 0.8274, 0.8332, 0.9119], ["Sc", 0.1707, 0.1798, 0.9323], ["O", 0.8984, 0.3835, 0.7501], ["Sc", 0.1027, 0.44, 0.7582], ["O", 0.6539, 0.4848, 0.6974], ["O", 0.6336, 0.5549, 0.8506], ["O", 0.2206, 0.6329, 0.7704], ["Sc", 0.6185, 0.3729, 0.8748], ["Sc", 0.3489, 0.5101, 0.9356], ["Sc", 0.6569, 0.6762, 0.8887], ["O", 0.9816, 0.6461, 0.6893], ["Sc", 0.3488, 0.5205, 0.669], ["O", 0.4996, 0.6638, 0.9103], ["O", 0.8274, 0.8633, 0.6985], ["O", 0.1606, 0.01, 0.7111], ["N", 0.037, 0.6643, 0.9111], ["O", 0.6758, 0.3311, 0.9581], ["N", 0.6655, 0.5, 0.9122], ["O", 0.0101, 0.5272, 0.959], ["Sc", 0.6827, 0.1628, 0.9364], ["Be", 0.0144, 0.372, 0.8264], ["O", 0.1749, 0.5981, 0.8525], ["Be", 0.3386, 0.9019, 0.821], ["O", 0.9249, 0.4445, 0.8183], ["Sc", 0.6642, 0.8513, 0.7217], ["Be", 0.7647, 0.3379, 0.8275], ["O", 0.8531, 0.171, 0.9604], ["Be", 0.0875, 0.6878, 0.9452], ["Sc", 0.5303, 0.8332, 0.9356], ["O", 0.4166, 0.2966, 0.8605], ["Sc", 0.4913, 0.3046, 0.936], ["Be", 0.2674, 0.7915, 0.7784], ["O", 0.558, 0.7387, 0.7528], ["N", 0.3402, 0.6719, 0.6453], ["Sc", 0.5714, 0.8074, 0.7902], ["O", 0.1711, 0.0164, 0.9033], ["Sc", 0.3516, 0.9788, 0.9362], ["N", 0.9941, 0.9906, 0.9595], ["Sc", 0.5638, 0.0598, 0.8741], ["N", 0.4278, 0.2846, 0.7364], ["Sc", 0.6633, 0.1707, 0.6669], ["N", 0.3026, 0.1322, 0.9574], ["Be", 0.5784, 0.4169, 0.7263], ["O", 0.9548, 0.7818, 0.8578], ["Sc", 0.847, 0.0082, 0.6661], ["O", 0.8264, 0.6493, 0.6438], ["Sc", 0.527, 0.2851, 0.7745], ["Sc", 0.8428, 0.5023, 0.7812], ["O", 0.341, 0.3358, 0.9114], ["N", 0.7177, 0.2682, 0.8587], ["O", 0.2803, 0.9116, 0.7533], ["Sc", 0.7906, 0.7524, 0.8303], ["N", 0.5222, 0.0034, 0.9582], ["Sc", 0.3238, 0.093, 0.8737], ["O", 0.1724, 0.8261, 0.6412], ["Be", 0.3393, 0.3567, 0.8791], ["O", 0.8103, 0.3104, 0.6963], ["Sc", 0.6909, 0.6806, 0.669], ["Be", 0.8692, 0.9803, 0.7759], ["Sc", 0.9904, 0.3446, 0.6661], ["O", 0.286, 0.4267, 0.859], ["O", 0.5053, 0.0007, 0.6423], ["Sc", 0.0204, 0.6656, 0.8346], ["Sc", 0.8307, 0.9905, 0.8899], ["O", 0.6966, 0.8421, 0.9603], ["Sc", 0.0263, 0.3586, 0.9342], ["N", 0.8874, 0.6757, 0.8041], ["O", 0.1588, 0.4753, 0.6936], ["N", 0.5017, 0.1666, 0.9047], ["N", 0.1263, 0.3804, 0.8009], ["Be", 0.8323, 0.8354, 0.9477], ["O", 0.508, 0.5045, 0.6457], ["Be", 0.919, 0.5963, 0.6569], ["Sc", 0.3308, 0.9946, 0.6592], ["Sc", 0.1739, 0.6693, 0.6651], ["O", 0.4544, 0.6279, 0.8134], ["O", 0.9971, 0.3299, 0.86], ["N", 0.1695, 0.3004, 0.7412], ["Sc", 0.0013, 0.8237, 0.899], ["O", 0.7231, 0.8443, 0.8605], ["Sc", 0.8438, 0.5031, 0.9295], ["Be", 0.1571, 0.4446, 0.8694], ["O", 0.8522, 0.3385, 0.9103], ["Be", 0.6604, 0.5744, 0.944], ["O", 0.6483, 0.317, 0.6432], ["O", 0.0343, 0.021, 0.774], ["Be", 0.1415, 0.3291, 0.7064], ["N", 0.1606, 0.839, 0.9596], ["O", 0.3698, 0.6725, 0.9598], ["O", 0.1669, 0.3463, 0.6427], ["Be", 0.3101, 0.3134, 0.7252], ["O", 0.8073, 0.6651, 0.959], ["N", 0.8164, 0.0338, 0.7478], ["Sc", 0.3767, 0.0884, 0.7238], ["O", 0.8281, 0.171, 0.6438], ["N", 0.684, 0.8369, 0.6445], ["O", 0.9784, 0.6817, 0.7471], ["Be", 0.4419, 0.9769, 0.7676], ["Be", 0.9203, 0.0832, 0.9479], ["O", 0.3772, 0.3047, 0.7979], ["O", 0.5482, 0.1179, 0.7526], ["O", 0.285, 0.8467, 0.6927], ["Sc", 0.1647, 0.1801, 0.6623], ["Sc", 0.5008, 0.3306, 0.6662], ["O", 0.9806, 0.154, 0.9169], ["Sc", 0.7596, 0.1716, 0.7328], ["O", 0.779, 0.8808, 0.8], ["N", 0.4349, 0.8859, 0.7945], ["N", 0.175, 0.3433, 0.9573], ["Sc", 0.1811, 0.2392, 0.7827], ["O", 0.6894, 0.4476, 0.7503], ["Sc", 0.4377, 0.4519, 0.8294], ["N", 0.3292, 0.1695, 0.6445], ["O", 0.3088, 0.3393, 0.6919], ["N", 0.011, 0.1826, 0.6916], ["Sc", 0.518, 0.8361, 0.6635], ["Sc", 0.2617, 0.6028, 0.8117], ["Sc", 0.0433, 0.8258, 0.7806], ["Sc", 0.2168, 0.6823, 0.8927], ["O", 0.0033, 0.02, 0.6421], ["N", 0.3805, 0.9767, 0.8524], ["Sc", 0.0014, 0.0613, 0.7257], ["Be", 0.1347, 0.9703, 0.9583], ["O", 0.5145, 0.492, 0.9592], ["Sc", 0.1172, 0.8097, 0.7162], ["N", 0.1747, 0.7945, 0.8079]]}, "structure_after_r2scan": {"lattice_angstrom": [[9.567, 5.524, 0.0], [-9.567, 5.524, 0.0], [0.0, 0.0, 46.502]], "sites_fractional": [["Ga", 0.9971, 0.5014, 0.6047], ["Ga", 0.163, 0.8297, 0.6018], ["Ga", 0.9983, 0.0006, 0.6028], ["Ga", 0.1654, 0.3365, 0.6025], ["Ga", 0.3316, 0.6675, 0.6049], ["Ga", 0.3308, 0.1684, 0.6042], ["Ga", 0.4996, 0.5014, 0.6044], ["Ga", 0.6682, 0.8335, 0.6044], ["Ga", 0.4998, 0.9992, 0.6015], ["Ga", 0.6644, 0.3337, 0.6035], ["Ga", 0.8304, 0.6643, 0.6039], ["Ga", 0.8316, 0.1668, 0.6029], ["N", 0.1655, 0.6645, 0.589], ["N", 0.3322, 0.0008, 0.5897], ["N", 0.1651, 0.1686, 0.5894], ["N", 0.3344, 0.5019, 0.5902], ["N", 0.5001, 0.8325, 0.5897], ["N", 0.4983, 0.3349, 0.59], ["N", 0.6654, 0.6657, 0.59], ["N", 0.8322, 0.0014, 0.5893], ["N", 0.6659, 0.1677, 0.5896], ["N", 0.8301, 0.4988, 0.5895], ["N", 0.9964, 0.8324, 0.5899], ["N", 0.9974, 0.3342, 0.5899], ["Ga", 0.1667, 0.6658, 0.5476], ["Ga", 0.3332, 0.0005, 0.5476], ["Ga", 0.1667, 0.1671, 0.5476], ["Ga", 0.3341, 0.5008, 0.548], ["Ga", 0.4999, 0.8325, 0.5478], ["Ga", 0.4998, 0.3339, 0.548], ["Ga", 0.6665, 0.6664, 0.548], ["Ga", 0.8329, 0.0001, 0.5476], ["Ga", 0.667, 0.1673, 0.5474], ["Ga", 0.8332, 0.5, 0.5478], ["Ga", 0.9991, 0.8329, 0.5476], ["Ga", 0.9997, 0.3338, 0.5478], ["N", 0.0, 0.5, 0.5337], ["N", 0.1667, 0.8333, 0.5337], ["N", 0.0, 0.0, 0.5337], ["N", 0.1667, 0.3333, 0.5337], ["N", 0.3333, 0.6667, 0.5337], ["N", 0.3333, 0.1667, 0.5337], ["N", 0.5, 0.5, 0.5337], ["N", 0.6667, 0.8333, 0.5337], ["N", 0.5, 0.0, 0.5337], ["N", 0.6667, 0.3333, 0.5337], ["N", 0.8333, 0.6667, 0.5337], ["N", 0.8333, 0.1667, 0.5337], ["Ga", 0.0, 0.5, 0.4917], ["Ga", 0.1667, 0.8333, 0.4917], ["Ga", 0.0, 0.0, 0.4917], ["Ga", 0.1667, 0.3333, 0.4917], ["Ga", 0.3333, 0.6667, 0.4917], ["Ga", 0.3333, 0.1667, 0.4917], ["Ga", 0.5, 0.5, 0.4917], ["Ga", 0.6667, 0.8333, 0.4917], ["Ga", 0.5, 0.0, 0.4917], ["Ga", 0.6667, 0.3333, 0.4917], ["Ga", 0.8333, 0.6667, 0.4917], ["Ga", 0.8333, 0.1667, 0.4917], ["N", 0.1667, 0.6667, 0.4779], ["N", 0.3333, 1.0, 0.4779], ["N", 0.1667, 0.1667, 0.4779], ["N", 0.3333, 0.5, 0.4779], ["N", 0.5, 0.8333, 0.4779], ["N", 0.5, 0.3333, 0.4779], ["N", 0.6667, 0.6667, 0.4779], ["N", 0.8333, 1.0, 0.4779], ["N", 0.6667, 0.1667, 0.4779], ["N", 0.8333, 0.5, 0.4779], ["N", 0.0, 0.8333, 0.4779], ["N", 1.0, 0.3333, 0.4779], ["Ga", 0.1667, 0.6667, 0.4358], ["Ga", 0.3333, 1.0, 0.4358], ["Ga", 0.1667, 0.1667, 0.4358], ["Ga", 0.3333, 0.5, 0.4358], ["Ga", 0.5, 0.8333, 0.4358], ["Ga", 0.5, 0.3333, 0.4358], ["Ga", 0.6667, 0.6667, 0.4358], ["Ga", 0.8333, 1.0, 0.4358], ["Ga", 0.6667, 0.1667, 0.4358], ["Ga", 0.8333, 0.5, 0.4358], ["Ga", 0.0, 0.8333, 0.4358], ["Ga", 1.0, 0.3333, 0.4358], ["N", 0.0, 0.5, 0.422], ["N", 0.1667, 0.8333, 0.422], ["N", 0.0, 0.0, 0.422], ["N", 0.1667, 0.3333, 0.422], ["N", 0.3333, 0.6667, 0.422], ["N", 0.3333, 0.1667, 0.422], ["N", 0.5, 0.5, 0.422], ["N", 0.6667, 0.8333, 0.422], ["N", 0.5, 0.0, 0.422], ["N", 0.6667, 0.3333, 0.422], ["N", 0.8333, 0.6667, 0.422], ["N", 0.8333, 0.1667, 0.422], ["Ga", 0.0, 0.5, 0.38], ["Ga", 0.1667, 0.8333, 0.38], ["Ga", 0.0, 0.0, 0.38], ["Ga", 0.1667, 0.3333, 0.38], ["Ga", 0.3333, 0.6667, 0.38], ["Ga", 0.3333, 0.1667, 0.38], ["Ga", 0.5, 0.5, 0.38], ["Ga", 0.6667, 0.8333, 0.38], ["Ga", 0.5, 0.0, 0.38], ["Ga", 0.6667, 0.3333, 0.38], ["Ga", 0.8333, 0.6667, 0.38], ["Ga", 0.8333, 0.1667, 0.38], ["N", 0.1667, 0.6667, 0.3662], ["N", 0.3333, 1.0, 0.3662], ["N", 0.1667, 0.1667, 0.3662], ["N", 0.3333, 0.5, 0.3662], ["N", 0.5, 0.8333, 0.3662], ["N", 0.5, 0.3333, 0.3662], ["N", 0.6667, 0.6667, 0.3662], ["N", 0.8333, 1.0, 0.3662], ["N", 0.6667, 0.1667, 0.3662], ["N", 0.8333, 0.5, 0.3662], ["N", 0.0, 0.8333, 0.3662], ["N", 1.0, 0.3333, 0.3662], ["H", 0.3333, 1.0, 0.3443], ["H", 0.1667, 0.1667, 0.3443], ["H", 0.3333, 0.5, 0.3443], ["H", 0.5, 0.8333, 0.3443], ["H", 0.6667, 0.6667, 0.3443], ["H", 0.6667, 0.1667, 0.3443], ["H", 0.8333, 0.5, 0.3443], ["H", 0.0, 0.8333, 0.3443], ["H", 1.0, 0.3333, 0.3443], ["Ga", 0.0035, 0.5033, 0.0001], ["Ga", 0.1692, 0.8317, 0.0002], ["Ga", 0.9984, 0.9997, 0.001], ["Ga", 0.169, 0.3333, 0.9981], ["Ga", 0.3394, 0.6675, 0.9996], ["Ga", 0.3288, 0.1604, 0.9987], ["Ga", 0.5014, 0.4988, 0.0005], ["Ga", 0.6694, 0.8348, 0.0003], ["Ga", 0.5021, 0.9994, 0.9988], ["Ga", 0.6685, 0.332, 0.9997], ["Ga", 0.8325, 0.6678, 0.9999], ["Ga", 0.836, 0.1677, 0.0016], ["N", 0.1714, 0.6662, 0.0135], ["N", 0.336, 0.9992, 0.0141], ["N", 0.167, 0.1673, 0.014], ["N", 0.3356, 0.4991, 0.0134], ["N", 0.5032, 0.8341, 0.0139], ["N", 0.4997, 0.3296, 0.0125], ["N", 0.6663, 0.6659, 0.014], ["N", 0.8338, 0.0012, 0.0148], ["N", 0.6691, 0.1679, 0.0137], ["N", 0.8341, 0.5009, 0.0128], ["N", 0.9992, 0.831, 0.0142], ["N", 0.0029, 0.3365, 0.0133], ["Ga", 0.1678, 0.6671, 0.0557], ["Ga", 0.334, 0.0002, 0.0556], ["Ga", 0.1672, 0.1673, 0.0556], ["Ga", 0.3332, 0.4997, 0.0555], ["Ga", 0.5004, 0.8337, 0.0556], ["Ga", 0.4993, 0.3321, 0.0553], ["Ga", 0.6666, 0.6668, 0.0559], ["Ga", 0.8334, 1.0, 0.0563], ["Ga", 0.6664, 0.1664, 0.0557], ["Ga", 0.8334, 0.5003, 0.0555], ["Ga", 0.9999, 0.833, 0.0559], ["Ga", 0.0012, 0.3341, 0.0556], ["N", 0.0, 0.5, 0.0696], ["N", 0.1667, 0.8333, 0.0696], ["N", 0.0, 0.0, 0.0696], ["N", 0.1667, 0.3333, 0.0696], ["N", 0.3333, 0.6667, 0.0696], ["N", 0.3333, 0.1667, 0.0696], ["N", 0.5, 0.5, 0.0696], ["N", 0.6667, 0.8333, 0.0696], ["N", 0.5, 0.0, 0.0696], ["N", 0.6667, 0.3333, 0.0696], ["N", 0.8333, 0.6667, 0.0696], ["N", 0.8333, 0.1667, 0.0696], ["Ga", 0.0, 0.5, 0.1117], ["Ga", 0.1667, 0.8333, 0.1117], ["Ga", 0.0, 0.0, 0.1117], ["Ga", 0.1667, 0.3333, 0.1117], ["Ga", 0.3333, 0.6667, 0.1117], ["Ga", 0.3333, 0.1667, 0.1117], ["Ga", 0.5, 0.5, 0.1117], ["Ga", 0.6667, 0.8333, 0.1117], ["Ga", 0.5, 0.0, 0.1117], ["Ga", 0.6667, 0.3333, 0.1117], ["Ga", 0.8333, 0.6667, 0.1117], ["Ga", 0.8333, 0.1667, 0.1117], ["N", 0.1667, 0.6667, 0.1255], ["N", 0.3333, 1.0, 0.1255], ["N", 0.1667, 0.1667, 0.1255], ["N", 0.3333, 0.5, 0.1255], ["N", 0.5, 0.8333, 0.1255], ["N", 0.5, 0.3333, 0.1255], ["N", 0.6667, 0.6667, 0.1255], ["N", 0.8333, 1.0, 0.1255], ["N", 0.6667, 0.1667, 0.1255], ["N", 0.8333, 0.5, 0.1255], ["N", 0.0, 0.8333, 0.1255], ["N", 1.0, 0.3333, 0.1255], ["Ga", 0.1667, 0.6667, 0.1676], ["Ga", 0.3333, 1.0, 0.1676], ["Ga", 0.1667, 0.1667, 0.1676], ["Ga", 0.3333, 0.5, 0.1676], ["Ga", 0.5, 0.8333, 0.1676], ["Ga", 0.5, 0.3333, 0.1676], ["Ga", 0.6667, 0.6667, 0.1676], ["Ga", 0.8333, 1.0, 0.1676], ["Ga", 0.6667, 0.1667, 0.1676], ["Ga", 0.8333, 0.5, 0.1676], ["Ga", 0.0, 0.8333, 0.1676], ["Ga", 1.0, 0.3333, 0.1676], ["N", 0.0, 0.5, 0.1813], ["N", 0.1667, 0.8333, 0.1813], ["N", 0.0, 0.0, 0.1813], ["N", 0.1667, 0.3333, 0.1813], ["N", 0.3333, 0.6667, 0.1813], ["N", 0.3333, 0.1667, 0.1813], ["N", 0.5, 0.5, 0.1813], ["N", 0.6667, 0.8333, 0.1813], ["N", 0.5, 0.0, 0.1813], ["N", 0.6667, 0.3333, 0.1813], ["N", 0.8333, 0.6667, 0.1813], ["N", 0.8333, 0.1667, 0.1813], ["Ga", 0.0, 0.5, 0.2234], ["Ga", 0.1667, 0.8333, 0.2234], ["Ga", 0.0, 0.0, 0.2234], ["Ga", 0.1667, 0.3333, 0.2234], ["Ga", 0.3333, 0.6667, 0.2234], ["Ga", 0.3333, 0.1667, 0.2234], ["Ga", 0.5, 0.5, 0.2234], ["Ga", 0.6667, 0.8333, 0.2234], ["Ga", 0.5, 0.0, 0.2234], ["Ga", 0.6667, 0.3333, 0.2234], ["Ga", 0.8333, 0.6667, 0.2234], ["Ga", 0.8333, 0.1667, 0.2234], ["N", 0.1667, 0.6667, 0.2372], ["N", 0.3333, 1.0, 0.2372], ["N", 0.1667, 0.1667, 0.2372], ["N", 0.3333, 0.5, 0.2372], ["N", 0.5, 0.8333, 0.2372], ["N", 0.5, 0.3333, 0.2372], ["N", 0.6667, 0.6667, 0.2372], ["N", 0.8333, 1.0, 0.2372], ["N", 0.6667, 0.1667, 0.2372], ["N", 0.8333, 0.5, 0.2372], ["N", 0.0, 0.8333, 0.2372], ["N", 1.0, 0.3333, 0.2372], ["H", 0.3333, 1.0, 0.2591], ["H", 0.1667, 0.1667, 0.2591], ["H", 0.3333, 0.5, 0.2591], ["H", 0.5, 0.8333, 0.2591], ["H", 0.6667, 0.6667, 0.2591], ["H", 0.6667, 0.1667, 0.2591], ["H", 0.8333, 0.5, 0.2591], ["H", 0.0, 0.8333, 0.2591], ["H", 1.0, 0.3333, 0.2591], ["O", 0.481, 0.1474, 0.6883], ["O", 0.6686, 0.3509, 0.8051], ["O", 0.5179, 0.6867, 0.6908], ["O", 0.6555, 0.0042, 0.6951], ["Sc", 0.8362, 0.4916, 0.7175], ["N", 0.9895, 0.5109, 0.645], ["Be", 0.8595, 0.3112, 0.8765], ["O", 0.671, 0.0131, 0.9068], ["O", 0.1782, 0.4854, 0.9056], ["O", 0.3754, 0.8463, 0.9095], ["N", 0.8219, 0.8288, 0.9124], ["Sc", 0.1663, 0.1757, 0.9325], ["O", 0.8907, 0.3789, 0.7506], ["Sc", 0.095, 0.4352, 0.7588], ["O", 0.6481, 0.4805, 0.6981], ["O", 0.6312, 0.554, 0.8509], ["O", 0.2128, 0.6281, 0.7708], ["Sc", 0.6145, 0.3686, 0.8753], ["Sc", 0.3465, 0.5079, 0.936], ["Sc", 0.6518, 0.6734, 0.8889], ["O", 0.9743, 0.6425, 0.6899], ["Sc", 0.3444, 0.5193, 0.6698], ["O", 0.4952, 0.6626, 0.9105], ["O", 0.8187, 0.8562, 0.6982], ["O", 0.1528, 0.0076, 0.7133], ["N", 0.0341, 0.6605, 0.9114], ["O", 0.6732, 0.3287, 0.9584], ["N", 0.661, 0.4967, 0.9126], ["O", 0.0072, 0.5245, 0.9593], ["Sc", 0.6809, 0.161, 0.9369], ["Be", 0.0083, 0.3691, 0.8271], ["O", 0.1705, 0.5947, 0.8531], ["Be", 0.3363, 0.8989, 0.8215], ["O", 0.92, 0.4427, 0.819], ["Sc", 0.6609, 0.8483, 0.7224], ["Be", 0.76, 0.3369, 0.828], ["O", 0.8505, 0.1698, 0.9608], ["Be", 0.0839, 0.6842, 0.9455], ["Sc", 0.527, 0.8316, 0.9359], ["O", 0.4129, 0.2947, 0.861], ["Sc", 0.4876, 0.302, 0.9366], ["Be", 0.2635, 0.7871, 0.779], ["O", 0.5564, 0.735, 0.7536], ["N", 0.3355, 0.6711, 0.6458], ["Sc", 0.567, 0.8029, 0.7911], ["O", 0.1666, 0.0133, 0.9035], ["Sc", 0.3469, 0.9754, 0.9361], ["N", 0.9919, 0.9896, 0.9595], ["Sc", 0.5603, 0.0552, 0.8744], ["N", 0.4227, 0.2813, 0.7367], ["Sc", 0.6585, 0.1686, 0.6675], ["N", 0.2999, 0.13, 0.9576], ["Be", 0.5733, 0.4142, 0.7271], ["O", 0.9505, 0.7792, 0.8588], ["Sc", 0.8429, 0.006, 0.6669], ["O", 0.8217, 0.6466, 0.644], ["Sc", 0.5222, 0.2824, 0.7753], ["Sc", 0.8384, 0.501, 0.7821], ["O", 0.3373, 0.3325, 0.9118], ["N", 0.7144, 0.2635, 0.859], ["O", 0.2731, 0.9064, 0.7544], ["Sc", 0.788, 0.7507, 0.8312], ["N", 0.5175, 0.0009, 0.9584], ["Sc", 0.3217, 0.0926, 0.8745], ["O", 0.1698, 0.8246, 0.6413], ["Be", 0.3362, 0.3545, 0.8796], ["O", 0.806, 0.3082, 0.6967], ["Sc", 0.6877, 0.6793, 0.6698], ["Be", 0.866, 0.9787, 0.7771], ["Sc", 0.9847, 0.3433, 0.667], ["O", 0.2828, 0.4248, 0.8597], ["O", 0.5012, 0.9984, 0.6426], ["Sc", 0.0182, 0.6646, 0.8355], ["Sc", 0.8257, 0.9876, 0.8906], ["O", 0.6946, 0.8427, 0.9607], ["Sc", 0.0232, 0.3565, 0.9342], ["N", 0.8868, 0.6768, 0.8046], ["O", 0.1539, 0.4747, 0.6941], ["N", 0.4983, 0.1641, 0.9047], ["N", 0.1198, 0.3768, 0.8015], ["Be", 0.8277, 0.8329, 0.9481], ["O", 0.5021, 0.5012, 0.6461], ["Be", 0.9135, 0.5937, 0.6575], ["Sc", 0.3272, 0.993, 0.6596], ["Sc", 0.1688, 0.6686, 0.6658], ["O", 0.4472, 0.6226, 0.8136], ["O", 0.9939, 0.3277, 0.8607], ["N", 0.1622, 0.2958, 0.7417], ["Sc", 0.9978, 0.8209, 0.8999], ["O", 0.7185, 0.844, 0.8611], ["Sc", 0.8399, 0.5012, 0.9301], ["Be", 0.1534, 0.4417, 0.8699], ["O", 0.8474, 0.3366, 0.9107], ["Be", 0.6573, 0.5723, 0.9441], ["O", 0.6428, 0.3139, 0.6434], ["O", 0.0305, 0.0204, 0.7753], ["Be", 0.1402, 0.3292, 0.7067], ["N", 0.1565, 0.8365, 0.9594], ["O", 0.3673, 0.6707, 0.9601], ["O", 0.1627, 0.3457, 0.6429], ["Be", 0.3044, 0.3105, 0.7262], ["O", 0.8041, 0.6633, 0.9591], ["N", 0.8137, 0.0329, 0.7486], ["Sc", 0.3696, 0.0832, 0.7244], ["O", 0.8237, 0.1692, 0.6442], ["N", 0.6791, 0.8345, 0.6448], ["O", 0.9737, 0.6766, 0.7479], ["Be", 0.4365, 0.9731, 0.7681], ["Be", 0.9172, 0.0819, 0.9484], ["O", 0.3732, 0.3034, 0.7984], ["O", 0.5413, 0.1136, 0.7532], ["O", 0.2768, 0.8473, 0.6935], ["Sc", 0.1595, 0.18, 0.6627], ["Sc", 0.4977, 0.3286, 0.6669], ["O", 0.976, 0.1503, 0.9173], ["Sc", 0.7545, 0.1682, 0.7334], ["O", 0.7749, 0.8799, 0.801], ["N", 0.4294, 0.8802, 0.7946], ["N", 0.1717, 0.3408, 0.9575], ["Sc", 0.1776, 0.2379, 0.7837], ["O", 0.6838, 0.445, 0.751], ["Sc", 0.4354, 0.4498, 0.8301], ["N", 0.3247, 0.1679, 0.6449], ["O", 0.2991, 0.337, 0.6929], ["N", 0.0059, 0.1816, 0.692], ["Sc", 0.5149, 0.8345, 0.6642], ["Sc", 0.256, 0.5999, 0.8122], ["Sc", 0.0443, 0.8259, 0.7812], ["Sc", 0.2148, 0.6789, 0.8933], ["O", 0.9984, 0.021, 0.6423], ["N", 0.3786, 0.9782, 0.8523], ["Sc", 0.0032, 0.0688, 0.7274], ["Be", 0.132, 0.9685, 0.9586], ["O", 0.5117, 0.4903, 0.9594], ["Sc", 0.1079, 0.8068, 0.7169], ["N", 0.1726, 0.7909, 0.8087]]}, "definitions": "The barrier for holes is the channel's valence edge less the insulator's, and that for electrons is the insulator's conduction edge less the channel's. By our own rule, the glass's valence edge passes over one filled level for every 20 anions, which in oxides usually puts it 0.2 to 0.7 eV under the highest, and with nitrogen can put it further. Its conduction edge passes over up to as many empty levels that are spread over fewer than ten atoms.", "run_times": ["r²SCAN and HSE06 on the channel's crystal (4 atoms): 11 s on 16 vCPUs (Intel Xeon).", "melt, quench and vibrations of the glass with PET-MAD, 6 runs (124 atoms): 1,016 to 3,190 s each on 4 vCPUs (AMD EPYC, Intel Xeon).", "r²SCAN relaxation of the glass in the DFT code, 6 runs (124 atoms): 239 to 608 s each on 16 vCPUs (Intel Xeon).", "levels of the glass in the DFT code, once with HSE06 and twice with dielectric-dependent PBE0, 6 runs (124 atoms): 340 to 691 s each on 16 vCPUs (Intel Xeon).", "melt and quench of the insulator on the channel with PET-MAD, 10 runs (304 atoms): 1,452 to 1,900 s each on 16 vCPUs (AMD EPYC).", "r²SCAN relaxation of the stack in the DFT code, 10 runs (394 atoms): 352 to 1,134 s each on 16 vCPUs (Intel Xeon)."]}